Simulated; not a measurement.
{"material": "Ag(111) on BeAl₂O₄(101) (olivine structure)", "family": "metal films on oxides and halides", "design": {"metal": "Ag(111)", "substrate": "BeAl2O4(101)"}, "interface": "Ag(111) on BeAl₂O₄(101) (olivine structure)", "metal_structure": "fcc", "model": "A clean film on a clean face, at 0 K. It is strained to a common cell with at least six of its atoms to a layer, and never to a smaller one or a multiple of that, even where the two lattices match, so it usually meets the face at many different sites. The work of adhesion is the work to part them, or twice the metal's surface energy if that is less. The contact angle follows from it by the Young–Dupré equation.", "method": "r²SCAN+rVV10 with PAW at 450 eV, in the DFT code. The learned potential PET-MAD searched for the face's reconstruction and the film's placing, and DFT relaxed the lowest that it found, with the ceramic's lower half held and the film's outer layers rigid. There is no dipole correction. Each material's crystal and surface energy, and an insulator's band edges, were calculated once beforehand, and aren't among this design's timed runs.", "check_against_measurements": {"summary": "The work of adhesion was compared with published wetting, mostly read at second hand (Harding 1970, Ogino 1973, Li 1992, Gladkikh 2015, and others). Nearly all is of liquid drops, whose works were divided by 0.78, the median ratio of the liquids' measured tensions to the calculated surface energies. On 46 pairs, changes were 0.73 J/m² off, against 0.84 for predicting none, but changes of substrate alone were no better than predicting none, and Fe, Co and Ni on silica came out about 1 J/m² too low. So the least change is supported only for a change of metal. A single contact angle, fitted to all pairs, does better, at 0.60. Pairs that reacted in the laboratory were left out, though some are allowed here, such as Ti on MgO. The angle was not scored, and the height and the barrier are unchecked. Three pairs that were found later, on Y₂O₃ and BaTiO₃, were missed by 0.4 to 0.6 J/m², and leave those figures nearly as they are. Only 16 of the listed crystals were compared, so the rest are unchecked, as are films of Sb, Bi and compounds.", "properties": {"work of adhesion": {"bar": "missed, with an error in a change of 0.73 J/m² where at most 0.45 was allowed, and 73% of signs right where 80% were needed", "least_change_taken_as_resolved": "0.8 J/m²"}}, "failed": {"a work of adhesion's change between two substrates": "an error in a change of 0.68 J/m², against a bar of 0.45 and 0.60 for predicting no change"}}, "work_of_adhesion_J_per_m2": 0.81, "work_to_part_J_per_m2": 0.81, "work_to_part_before_sides_relax_J_per_m2": 1.14, "work_to_part_by_PET_MAD_J_per_m2": 0.44, "given_back_as_sides_relax_J_per_m2": {"film": 0.03, "ceramic": 0.31}, "contact_angle_degrees": 110, "metal_surface_energy_J_per_m2": 1.24, "ceramic_surface_energy_mean_of_both_faces_J_per_m2": 2.5, "first_layer_above_highest_ceramic_atom_angstrom": 1.78, "first_layer_to_nearest_ceramic_atom": {"Ag–Be": {"least_angstrom": 2.46, "mean_angstrom": 3.3, "film_atoms": 8, "film_atoms_near_the_least": 3, "near_means_within_angstrom": 0.35}, "Ag–O": {"least_angstrom": 2.41, "mean_angstrom": 2.93, "film_atoms": 8, "film_atoms_near_the_least": 4, "near_means_within_angstrom": 0.35}, "Ag–Al": {"least_angstrom": 3.13, "mean_angstrom": 3.65, "film_atoms": 8, "film_atoms_near_the_least": 2, "near_means_within_angstrom": 0.35}}, "in_the_top_angstrom_of_a_cell_of_the_bare_face": "2 Be and 4 O", "area_angstrom2": 56.7, "film_principal_strains": [0.0391, -0.052], "angle_as_laid_between_film_shortest_in_plane_bond_and_face_shortest_repeat_degrees": 0.0, "k_mesh": [5, 3, 1], "electron_barrier_with_HSE06_edges_eV": 4.92, "ceramic_HSE06_gap_on_its_mesh_eV": 8.39, "barrier_range_over_the_middle_atoms_eV": 0.55, "barrier_definition": "The bulk's HSE06 conduction edge, lined up on the electrostatic potential at the slab's middle atoms, less the slab's r²SCAN+rVV10 Fermi level. The range is the span of those atoms' line-ups. That span is between single sites of a thin, relaxed slab, and isn't the mean's error. In 173 test designs the innermost atoms alone moved the mean by at most about 0.25 eV.", "bulk_HSE06_and_r2SCAN_edges_seconds_on_16_CPUs": 66, "crystals": ["BeAl₂O₄ is indexed in Pnma, with a = 9.386 Å, b = 5.464 Å, c = 4.415 Å, as DFT relaxed it. It started from the Crystallography Open Database's entry 9005861, which PET-MAD relaxed first."], "structure_relaxed_by_PET_MAD": {"cell_angstrom": [[0.0, 5.464, 0.0], [-10.372, 0.0, 0.0], [0.0, 0.0, 32.009]], "elements": ["Be", "O", "O", "Be", "O", "O", "Al", "Al", "O", "O", "O", "O", "Al", "Al", "Al", "Al", "O", "O", "O", "O", "Al", "Al", "O", "O", "Be", "O", "O", "Be", "Be", "O", "O", "Be", "O", "O", "Al", "Al", "O", "O", "O", "O", "Al", "Al", "Al", "Al", "O", "O", "O", "O", "Al", "Al", "O", "O", "Be", "O", "O", "Be", "Be", "O", "O", "Be", "O", "O", "Al", "Al", "O", "O", "O", "O", "Al", "Al", "Al", "Al", "O", "O", "O", "O", "Al", "Al", "O", "O", "Be", "O", "O", "Be", "Ag", "Ag", "Ag", "Ag", "Ag", "Ag", "Ag", "Ag", "Ag", "Ag", "Ag", "Ag", "Ag", "Ag", "Ag", "Ag", "Ag", "Ag", "Ag", "Ag", "Ag", "Ag", "Ag", "Ag", "Ag", "Ag", "Ag", "Ag", "Ag", "Ag", "Ag", "Ag"], "positions_angstrom": [[-4.685, 1.367, 5.5], [-4.823, 5.427, 5.797], [-4.823, 2.772, 5.797], [-7.535, 1.367, 6.229], [-9.052, 1.366, 6.188], [-9.594, 4.098, 6.244], [-0.918, 4.098, 6.787], [-5.936, 4.099, 6.508], [-2.63, 4.099, 6.742], [-2.621, 1.367, 6.972], [-7.116, 0.022, 6.949], [-7.116, 2.711, 6.95], [-9.011, 5.452, 7.374], [-9.011, 2.744, 7.374], [-3.685, 5.45, 7.411], [-3.685, 2.748, 7.412], [-0.466, 5.404, 7.964], [-0.466, 2.792, 7.964], [-4.872, 4.099, 7.986], [-4.85, 1.367, 8.235], [-1.513, 1.366, 8.574], [-6.643, 1.367, 8.639], [-8.539, 1.366, 8.664], [-8.842, 4.098, 8.751], [-0.083, 4.098, 8.95], [-2.877, 0.082, 9.176], [-2.877, 2.651, 9.176], [-5.576, 4.098, 9.389], [-3.826, 1.367, 9.554], [-6.537, 5.368, 9.787], [-6.537, 2.829, 9.787], [-9.226, 1.366, 10.092], [-0.539, 1.366, 10.186], [-0.815, 4.098, 10.292], [-2.761, 4.098, 10.375], [-7.964, 4.098, 10.407], [-4.586, 4.098, 10.731], [-4.471, 1.366, 10.99], [-8.955, 0.085, 11.11], [-8.955, 2.647, 11.11], [-0.453, 0.0, 11.482], [-0.453, 2.732, 11.482], [-5.639, 0.0, 11.482], [-5.639, 2.732, 11.482], [-2.328, 5.38, 11.886], [-2.328, 2.819, 11.888], [-6.797, 4.098, 11.975], [-6.689, 1.365, 12.236], [-3.323, 1.366, 12.57], [-8.516, 1.365, 12.597], [-0.094, 1.366, 12.678], [-0.366, 4.099, 12.789], [-2.046, 4.1, 12.882], [-4.738, 0.093, 13.191], [-4.737, 2.635, 13.19], [-7.456, 4.096, 13.412], [-5.706, 1.363, 13.579], [-8.404, 5.382, 13.793], [-8.403, 2.809, 13.792], [-0.817, 1.367, 14.028], [-2.44, 1.37, 14.237], [-2.726, 4.102, 14.322], [-4.633, 4.093, 14.355], [-9.765, 4.1, 14.4], [-6.434, 4.094, 14.733], [-6.399, 1.36, 14.982], [-0.451, 0.074, 15.03], [-0.449, 2.665, 15.025], [-2.284, 0.011, 15.577], [-2.28, 2.737, 15.574], [-7.591, -0.009, 15.575], [-7.594, 2.732, 15.568], [-4.131, 5.429, 16.033], [-4.135, 2.78, 16.024], [-8.705, 4.094, 15.975], [-8.635, 1.362, 16.249], [-5.302, 1.363, 16.443], [-10.349, 1.37, 16.216], [-1.703, 1.378, 16.766], [-2.165, 4.107, 16.807], [-3.722, 4.102, 16.921], [-6.458, 0.006, 17.112], [-6.462, 2.703, 17.106], [-6.133, 4.085, 17.57], [-1.853, 5.253, 19.24], [-9.649, 3.935, 19.299], [-7.094, 5.348, 19.511], [-4.447, 3.922, 19.423], [-1.863, 7.987, 19.207], [-9.662, 6.669, 19.376], [-7.081, 8.055, 19.469], [-4.426, 6.645, 19.444], [-2.791, 6.647, 21.733], [-10.624, 5.296, 21.724], [-8.035, 6.68, 21.807], [-5.415, 5.289, 21.815], [-2.798, 3.912, 21.736], [-10.631, 8.036, 21.716], [-8.041, 3.942, 21.779], [-5.42, 8.02, 21.799], [-3.793, 8.023, 24.156], [-1.2, 6.657, 24.156], [-8.979, 8.023, 24.156], [-6.386, 6.657, 24.156], [-3.793, 5.291, 24.156], [-1.2, 3.925, 24.156], [-8.979, 5.291, 24.156], [-6.386, 3.925, 24.156], [-2.064, 5.291, 26.509], [-9.844, 3.925, 26.509], [-7.251, 5.291, 26.509], [-4.658, 3.925, 26.509], [-2.064, 8.023, 26.509], [-9.844, 6.657, 26.509], [-7.251, 8.023, 26.509], [-4.658, 6.657, 26.509]]}, "structure_relaxed_by_DFT": {"cell_angstrom": [[0.0, 5.464, 0.0], [-10.372, 0.0, 0.0], [0.0, 0.0, 32.009]], "elements": ["Be", "O", "O", "Be", "O", "O", "Al", "Al", "O", "O", "O", "O", "Al", "Al", "Al", "Al", "O", "O", "O", "O", "Al", "Al", "O", "O", "Be", "O", "O", "Be", "Be", "O", "O", "Be", "O", "O", "Al", "Al", "O", "O", "O", "O", "Al", "Al", "Al", "Al", "O", "O", "O", "O", "Al", "Al", "O", "O", "Be", "O", "O", "Be", "Be", "O", "O", "Be", "O", "O", "Al", "Al", "O", "O", "O", "O", "Al", "Al", "Al", "Al", "O", "O", "O", "O", "Al", "Al", "O", "O", "Be", "O", "O", "Be", "Ag", "Ag", "Ag", "Ag", "Ag", "Ag", "Ag", "Ag", "Ag", "Ag", "Ag", "Ag", "Ag", "Ag", "Ag", "Ag", "Ag", "Ag", "Ag", "Ag", "Ag", "Ag", "Ag", "Ag", "Ag", "Ag", "Ag", "Ag", "Ag", "Ag", "Ag", "Ag"], "positions_angstrom": [[-4.685, 1.367, 5.5], [-4.823, 5.427, 5.797], [-4.823, 2.772, 5.797], [-7.535, 1.367, 6.229], [-9.052, 1.366, 6.188], [-9.594, 4.098, 6.244], [-0.918, 4.098, 6.787], [-5.936, 4.099, 6.508], [-2.63, 4.099, 6.742], [-2.621, 1.367, 6.972], [-7.116, 0.022, 6.949], [-7.116, 2.711, 6.95], [-9.011, 5.452, 7.374], [-9.011, 2.744, 7.374], [-3.685, 5.45, 7.411], [-3.685, 2.748, 7.412], [-0.466, 5.404, 7.964], [-0.466, 2.792, 7.964], [-4.872, 4.099, 7.986], [-4.85, 1.367, 8.235], [-1.513, 1.366, 8.574], [-6.643, 1.367, 8.639], [-8.539, 1.366, 8.664], [-8.842, 4.098, 8.751], [-0.083, 4.098, 8.95], [-2.877, 0.082, 9.176], [-2.877, 2.651, 9.176], [-5.576, 4.098, 9.389], [-3.826, 1.367, 9.554], [-6.537, 5.368, 9.787], [-6.537, 2.829, 9.787], [-9.226, 1.366, 10.092], [-0.539, 1.366, 10.186], [-0.815, 4.098, 10.292], [-2.761, 4.098, 10.375], [-7.964, 4.098, 10.407], [-4.586, 4.098, 10.731], [-4.471, 1.366, 10.99], [-8.955, 0.085, 11.11], [-8.955, 2.647, 11.11], [-0.453, 0.0, 11.482], [-0.453, 2.732, 11.482], [-5.639, 0.0, 11.482], [-5.639, 2.732, 11.482], [-2.326, 5.382, 11.881], [-2.326, 2.818, 11.882], [-6.799, 4.098, 11.974], [-6.691, 1.366, 12.23], [-3.324, 1.368, 12.57], [-8.516, 1.366, 12.6], [-0.093, 1.367, 12.679], [-0.366, 4.1, 12.786], [-2.048, 4.101, 12.878], [-4.738, 0.093, 13.186], [-4.739, 2.638, 13.185], [-7.455, 4.098, 13.412], [-5.707, 1.365, 13.575], [-8.407, 5.383, 13.792], [-8.406, 2.813, 13.79], [-0.814, 1.372, 14.032], [-2.436, 1.374, 14.229], [-2.72, 4.105, 14.312], [-4.632, 4.096, 14.366], [-9.771, 4.103, 14.403], [-6.438, 4.097, 14.732], [-6.407, 1.364, 14.97], [-0.453, 0.077, 15.03], [-0.451, 2.668, 15.027], [-2.285, 0.014, 15.57], [-2.281, 2.741, 15.571], [-7.594, -0.006, 15.576], [-7.597, 2.734, 15.569], [-4.136, 5.431, 16.001], [-4.14, 2.788, 15.994], [-8.71, 4.096, 15.975], [-8.641, 1.364, 16.239], [-5.304, 1.369, 16.417], [-10.356, 1.373, 16.224], [-1.716, 1.382, 16.759], [-2.171, 4.113, 16.8], [-3.732, 4.109, 16.915], [-6.456, 0.012, 17.101], [-6.462, 2.706, 17.096], [-6.086, 4.089, 17.546], [-1.853, 5.23, 19.186], [-9.664, 3.922, 19.26], [-7.11, 5.341, 19.454], [-4.446, 3.91, 19.37], [-1.861, 7.962, 19.198], [-9.665, 6.656, 19.34], [-7.106, 8.043, 19.41], [-4.429, 6.632, 19.414], [-2.8, 6.641, 21.674], [-10.639, 5.287, 21.656], [-8.039, 6.673, 21.736], [-5.421, 5.283, 21.744], [-2.811, 3.908, 21.673], [-10.636, 8.027, 21.66], [-8.047, 3.936, 21.71], [-5.424, 8.014, 21.725], [-3.786, 8.028, 24.068], [-1.193, 6.662, 24.068], [-8.972, 8.028, 24.068], [-6.379, 6.662, 24.068], [-3.786, 5.296, 24.068], [-1.193, 3.93, 24.068], [-8.972, 5.296, 24.068], [-6.379, 3.93, 24.068], [-2.057, 5.296, 26.421], [-9.836, 3.93, 26.421], [-7.243, 5.296, 26.421], [-4.65, 3.93, 26.421], [-2.057, 8.028, 26.421], [-9.836, 6.662, 26.421], [-7.243, 8.028, 26.421], [-4.65, 6.662, 26.421]]}, "run_times": ["search of a film's placings with PET-MAD (116 atoms): 65 s on 16 vCPUs (Intel Xeon).", "r²SCAN+rVV10 relaxation of a slab, 5 runs (32 to 116 atoms): 49 to 227 s each on 16 vCPUs (AMD EPYC).", "r²SCAN+rVV10 levels of a slab (116 atoms): 84 s on 16 vCPUs (AMD EPYC)."]}